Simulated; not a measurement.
{"title": "Solution and diffusion of H in amorphous Ti₃₇Al₂₇C₃₆", "host": "amorphous Ti₃₇Al₂₇C₃₆", "guest": "H", "method": "Plane-wave PAW DFT in VASP 6.6.1, as means over periodic cells of 100 to 120 atoms that learned potentials quenched. The learned potential PET-MAD-S 1.6 mapped the guest's sites and hops. r²SCAN chose among them, and relaxed the lowest site and the highest saddle. PBEsol and RPBE are single points on those structures, scaled to their own volumes of the host, and may themselves prefer others. The searches, relaxations and vibrations used 400 eV, the k-point (¼, ¼, ¼), Gaussian smearing of 0.15 eV and, for most elements, cheaper PAW files. The final single points used 500 eV, a shifted 2×2×2 mesh and smearing of 0.1 eV, extrapolated to none, with the files H_GW, C_GW_new, Al, Ti_sv. Atoms were moved without spin. r²SCAN's final run was repeated from starting moments for the glass alone, and for another structure if that or a rough test of its own gained over 0.01 eV. The lower counts, and the other methods have no spin. r²SCAN favours moments, so a few μB in a cell needn't mean that the real glass is magnetic. The potential's own forces on the glass alone were subtracted from it, and we added weak springs against the glass's rearrangements, which it puts too low. Sites and tops were ranked by DFT's single points, less the potential's estimate of their further relaxation, and it also chose the steps of DFT's relaxations. The highest saddle was converged on DFT's forces, has a negative curvature along its mode, and was relaxed to both sides. The energies of the other sites and tops are r²SCAN's single points at structures that the potential relaxed, and so are too high, and can lie over the converged saddle. The chain's neighbours and jumps are all the potential's, and its sample of places is spread evenly over the potential's ranking.", "lab_check": "This sort of case hasn't been checked against measurements. For H in metallic glasses, the same calculation mostly gave barriers that were too high, by 30 to 80%, and too low a D.", "known_errors": "Six cells with H, O or F were repeated in r²SCAN in four ways: on a 3×3×3 mesh, at 600 eV with more exact PAW files, relaxed on the final settings, and in a second program (our DFT code). The activation energy of diffusion moved by at most 0.08 eV or 6%, and the solution energy by at most 0.03 eV or 14% for H, and 0.11 eV or 3% for O and F. The search can err by more. A harder map, from another seed, changed neither energy in three cells with H. In six with O or F it left the solution energy alone, and changed the activation energy by −7 to +3%, or once by −13% through a fall of the glass's own. In three with Cl it moved the solution energy by −0.9 to +0.2 eV (up to 70%), and the activation energy by −8 to +39%. Relaxing four more sites in DFT gave a lower total energy in 2 of 12 cells with O or F, by 8 and 24% of the activation energy, perhaps through falls of the glass's own. No other guest had these tests. They came before a further search, with the guest in each host atom's place, which a cell names if it had it. Between the cells of one glass, the activation energy of diffusion has a standard deviation of about 15%. The solution energy's is 0.06 eV for H in alloys and 0.2 eV in nitrides and carbides (of a typical 0.4 eV), 0.2 to 0.3 eV for N, O and F (about 10%), 0.3 to 0.4 eV for B, C and Cl (35 to 50%), and 0.2, 0.45 and 0.7 eV for He, S and Ar (about 20%). Br's is 0.7 eV, as large as its typical value. A smaller difference between two hosts may be chance.", "the_host": {"cells": "3 periodic cells with no surface, chosen from four or five for a low energy and no strong Bragg peak, though so small a cell can be partly ordered or demixed. Learned potentials quenched them from the melt (NEP89, under 1 GPa, at about 8 and 10 K/ps; PET-MAD-S 1.6 at about 200 K/ps). The learned PET-MAD-S 1.6 annealed each briefly and kept whichever of 550 or more local disturbances, swaps of unlike atoms among them, lowered it, and r²SCAN relaxed it to about zero stress, in our DFT code, which also gave its density and modulus. Such a glass can still settle further, and a deposited film can be more porous, less pure or crystalline.", "atoms_in_a_cell": {"Al": 30, "C": 40, "Ti": 40}, "density_g_cm3": 3.9, "rough_bulk_modulus_GPa": 140}, "definitions": "The guest is one added, neutral atom in a cell of fixed size. No atom is taken out, so a slow reaction with the film could end lower. Its solution energy is that of the lowest site found, over the glass and one atom's share of H₂ gas, in the same method. The activation energy of permeation is that of the highest saddle on the lowest chain of hops found that repeats without end, in whichever direction is easiest, from the same zero, and can be negative. That of diffusion is the difference of the two. Both are for a dilute guest that has found the lowest site, with no pores, surfaces or other guests, and none of the three includes vibrations. A chain restores the glass once in each period, so any easier way that leaves it changed, as by trading places with its atoms, is missed. Sites at which the potential shows that the glass has had a fall of its own aren't used. Where DFT still finds that the glass's moves at the site or the saddle lower it without the guest, that energy counts from the lower glass. The guest's own damage can hide such a fall, and none is taken out of the total energies of the chain and the other places. Vibrations are the guest's own, harmonic, with the host held, and at the saddle the two highest count. All three can be real there, since the unstable mode also moves the host. A zero-point term is to be added to its energy. D can be off by several orders of magnitude, and by most when cold. It's the chain's mean squared jump times the quantum harmonic rate from the lowest site over the highest saddle, with no tunnelling, no other sites filled and no other saddles. Its mean over the cells is geometric. A partial volume comes from the rise in pressure and the host's rough bulk modulus, and so does the estimated change at a relaxed volume, which isn't included in any value. Neighbours are at most 15% farther than the nearest atom, or 28% once each distance is divided by the sum of the two covalent radii. atoms_near gives the x, y and z from the guest, in Å, of the atoms within 3.4 Å. Charges are Bader's.", "means_over_the_cells": {"solution_energy_eV": {"r²SCAN": -0.48, "PBEsol": -0.55, "RPBE": -0.26}, "activation_energy_of_permeation_eV": {"r²SCAN": 0.55, "PBEsol": 0.39, "RPBE": 0.67}, "activation_energy_of_diffusion_eV": {"r²SCAN": 1.03, "PBEsol": 0.94, "RPBE": 0.93}, "zero-point_terms_eV": {"r²SCAN": {"solution_energy": 0.06, "activation_energy_of_permeation": 0.02, "activation_energy_of_diffusion": -0.04}}, "log10_of_D_in_m²_per_s": {"25 °C": {"r²SCAN": -23.5, "PBEsol": -22.0, "RPBE": -21.7, "spread": 1.7}, "100 °C": {"r²SCAN": -20.0, "PBEsol": -18.8, "RPBE": -18.7, "spread": 1.4}, "400 °C": {"r²SCAN": -13.9, "PBEsol": -13.2, "RPBE": -13.1, "spread": 0.8}}, "log10_of_the_ideal_gas's_pressure_in_bar_that_half_fills_the_lowest_site": {"25 °C": {"r²SCAN": -8.9, "PBEsol": -11.3, "RPBE": -1.5, "spread": 9.8}, "100 °C": {"r²SCAN": -5.7, "PBEsol": -7.6, "RPBE": 0.2, "spread": 7.8}, "400 °C": {"r²SCAN": -0.1, "PBEsol": -1.1, "RPBE": 3.2, "spread": 4.3}}}, "methods_agree_on_the_sign_of": {"solution_energy": true, "activation_energy_of_permeation": true}, "methods'_spread_as_a_%_of_the_activation_energy_of_diffusion": 10, "by_cell": {"cell 1": {"search": "On the potential, 435 starts, 100 shakes of the lower sites and 235 rough paths gave sites at 199 places over 1 Å apart, and 23 saddles. No saddles were found to join 7 of the paths that were refined, which count by their highest points. Of its 270 minima, 2 weren't used, as the glass there had made a move that, on the potential, also lowers it without the guest.", "solution_energy_eV": {"r²SCAN": -0.62, "PBEsol": -0.71, "RPBE": -0.4}, "activation_energy_of_permeation_eV": {"r²SCAN": 0.41, "PBEsol": 0.24, "RPBE": 0.53}, "activation_energy_of_diffusion_eV": {"r²SCAN": 1.03, "PBEsol": 0.95, "RPBE": 0.93}, "r²SCAN": {"lowest_site": {"neighbours_Å": "Ti 1.83, Ti 1.94, Ti 1.99", "charge_e": -0.69, "cell's_moment_μB": {"with_the_guest": 0.0, "glass_alone": 0.0}, "wavenumbers_per_cm": "706, 1167, 1401", "partial_volume_Å³": 1.7, "estimated_change_at_a_relaxed_volume_eV": 0.0, "host's_largest_move_Å": "Al 0.09", "without_the_guest": "the glass relaxes back", "atoms_near": "Ti -0.44 -0.88 -1.55; Ti -0.66 -1.00 1.53; Ti 1.93 0.43 -0.24; Al -2.18 0.63 -0.12; C -0.54 -2.48 -0.26; Al -0.13 2.13 1.60; C -1.82 1.00 1.78; C 1.74 1.25 1.72; C 1.65 -0.61 -2.16; Al 1.34 -2.62 0.52; C 1.92 2.18 -1.27; Al 1.65 -0.53 2.67"}, "highest_saddle": {"neighbours_Å": "Al 1.69, Ti 1.86", "charge_e": -0.88, "cell's_moment_μB": {"with_the_guest": 0.0, "glass_alone": 0.0}, "wavenumbers_per_cm": "330i, 928, 1677", "partial_volume_Å³": 1.4, "estimated_change_at_a_relaxed_volume_eV": 0.0, "host's_largest_move_Å": "Al 0.49", "without_the_guest": "the glass relaxes back", "atoms_near": "Al 0.11 0.95 1.40; Ti 1.30 -0.78 -1.07; Al -1.79 -0.57 -0.72; C -0.43 -0.50 -2.33; Ti -0.52 1.64 -1.98; Al -1.97 2.02 0.27; C 2.89 -0.05 0.46; Al 0.72 -2.06 2.28; Ti -0.63 -3.22 -0.02; C -2.45 -2.19 0.27"}, "total_energies_over_the_lowest_site's_on_the_searches'_settings_eV": {"an_even_sample_of_the_places": [["1 Al, 3 Ti", 0.67], ["1 Al, 2 Ti", 0.64], ["1 Al, 2 Ti", 1.06], ["1 C, 3 Ti", 1.26], ["3 Al, 1 Ti", 1.25], ["1 C, 3 Ti", 1.31], ["1 C, 2 Ti", 1.56], ["1 C, 3 Ti", 1.94], ["1 C, 3 Ti", 1.86], ["1 C, 3 Ti", 2.18]], "one_period_of_the_chain": [{"from": "1 Al, 2 Ti", "site_eV": 0.65, "jump_Å": 2.4, "through": "2 Al, 1 Ti", "converged_saddle_eV": 1.0}, {"from": "2 Al, 2 Ti", "site_eV": 0.57, "jump_Å": 0.1, "saddle": "none on the potential"}, {"from": "2 Al, 2 Ti", "site_eV": 0.66, "jump_Å": 2.5, "through": "1 Al, 1 Ti", "top_eV": 0.94}, {"from": "2 Al, 2 Ti", "site_eV": 0.74, "jump_Å": 1.7, "through": "1 Al, 2 Ti", "top_eV": 0.78}, {"from": "1 Al, 3 Ti", "site_eV": 0.34, "jump_Å": 2.0, "through": "1 Al, 1 Ti", "converged_saddle_eV": 0.96}, {"from": "1 Al, 2 Ti", "site_eV": 1.01, "jump_Å": 0.9, "through": "1 Al, 4 Ti", "top_eV": 1.07}, {"from": "1 Al, 3 Ti", "site_eV": 1.03, "jump_Å": 2.3, "saddle": "none on the potential"}, {"from": "1 Al, 3 Ti", "site_eV": 0.35, "jump_Å": 1.9, "through": "1 Al, 2 Ti", "top_eV": 0.93}, {"from": "1 Al, 3 Ti", "site_eV": 0.57, "jump_Å": 0.0, "saddle": "none on the potential"}, {"from": "1 Al, 3 Ti", "site_eV": 0.44, "jump_Å": 1.8, "through": "2 Ti", "top_eV": 0.85}, {"from": "2 Al, 3 Ti", "site_eV": 0.63, "jump_Å": 2.2, "through": "2 Al, 1 Ti", "rough_path's_top_eV": 0.82}, {"from": "1 Al, 2 Ti", "site_eV": 0.37, "jump_Å": 0.6, "through": "1 Al, 2 Ti", "rough_path's_top_eV": 0.41}, {"from": "3 Ti", "site_eV": 0.46, "jump_Å": 1.0, "through": "2 Ti", "top_eV": 0.54}, {"from": "1 Al, 2 Ti", "site_eV": 0.36, "jump_Å": 1.4, "through": "2 Ti", "top_eV": 0.63}, {"from": "1 Al, 2 Ti", "site_eV": 0.61, "jump_Å": 0.0, "saddle": "none on the potential"}]}}}, "cell 2": {"search": "On the potential, 436 starts, 100 shakes of the lower sites and 277 rough paths gave sites at 177 places over 1 Å apart, and 26 saddles.", "solution_energy_eV": {"r²SCAN": -0.32, "PBEsol": -0.36, "RPBE": -0.08}, "activation_energy_of_permeation_eV": {"r²SCAN": 0.57, "PBEsol": 0.43, "RPBE": 0.7}, "activation_energy_of_diffusion_eV": {"r²SCAN": 0.89, "PBEsol": 0.79, "RPBE": 0.79}, "r²SCAN": {"lowest_site": {"neighbours_Å": "Ti 1.92, Ti 1.99, Ti 2.03, Ti 2.22", "charge_e": -0.58, "cell's_moment_μB": {"with_the_guest": 0.0, "glass_alone": 0.0}, "wavenumbers_per_cm": "698, 950, 1357", "partial_volume_Å³": 1.7, "estimated_change_at_a_relaxed_volume_eV": 0.0, "host's_largest_move_Å": "Al 0.14", "without_the_guest": "the glass relaxes back", "atoms_near": "Ti 1.26 -0.65 1.30; Ti -1.26 0.47 -1.47; Ti -1.41 -0.73 1.27; Ti 0.76 2.08 0.11; C 0.53 1.15 2.12; C 1.09 1.20 -1.89; C 0.00 -2.31 1.04; C -1.59 2.02 -0.15; C 0.54 0.03 -2.53; C -2.40 0.96 0.42; Ti 2.24 -0.74 -1.48; Al -0.52 -2.61 -0.83; C -0.15 0.02 2.79; C 2.98 0.31 0.18"}, "highest_saddle": {"neighbours_Å": "Al 1.78, Ti 1.89, Ti 2.19", "charge_e": -0.82, "cell's_moment_μB": {"with_the_guest": 0.0, "glass_alone": 0.0}, "wavenumbers_per_cm": "331i, 878, 1389", "partial_volume_Å³": 1.8, "estimated_change_at_a_relaxed_volume_eV": 0.0, "host's_largest_move_Å": "Al 0.13", "without_the_guest": "the glass relaxes back", "atoms_near": "Al -1.73 0.11 -0.42; Ti 0.74 1.72 -0.25; Al 0.19 -1.88 -1.01; Ti 0.98 -1.24 1.52; C 2.00 0.53 0.80; Ti -0.08 0.20 -2.69; C 1.73 1.00 -1.96; Ti 2.65 -0.60 -0.96; C 1.87 -2.26 0.00; Al -1.83 -2.05 1.18; Al -1.93 2.35 1.18; Al -1.30 0.16 3.10; C 3.11 -0.07 1.32"}, "total_energies_over_the_lowest_site's_on_the_searches'_settings_eV": {"an_even_sample_of_the_places": [["1 Al, 2 Ti", 0.41], ["1 Al, 2 Ti", 0.59], ["2 Al, 2 Ti", 0.66], ["2 Al, 2 Ti", 0.94], ["1 C, 2 Ti", 1.04], ["3 Al", 1.15], ["1 C, 3 Ti", 1.19], ["1 C, 2 Ti", 1.34], ["1 C, 2 Ti", 1.44], ["1 C, 3 Ti", 1.81]], "one_period_of_the_chain": [{"from": "2 Al, 1 Ti", "site_eV": 0.61, "jump_Å": 2.3, "through": "1 Al, 2 Ti", "converged_saddle_eV": 0.96}, {"from": "1 Al, 2 Ti", "site_eV": 0.69, "jump_Å": 1.2, "through": "1 Al, 2 Ti", "top_eV": 0.76}, {"from": "1 Al, 3 Ti", "site_eV": 0.44, "jump_Å": 2.2, "through": "3 Ti", "top_eV": 0.59}, {"from": "3 Ti", "site_eV": 0.09, "jump_Å": 0.7, "through": "3 Ti", "top_eV": 0.1}, {"from": "3 Ti", "site_eV": 0.08, "jump_Å": 2.2, "through": "1 Al, 3 Ti", "top_eV": 0.9}, {"from": "1 Al, 2 Ti", "site_eV": 0.61, "jump_Å": 1.5, "through": "1 Al, 2 Ti", "top_eV": 0.73}, {"from": "1 Al, 3 Ti", "site_eV": 0.53, "jump_Å": 1.9, "through": "1 Al, 2 Ti", "top_eV": 0.74}, {"from": "1 Al, 2 Ti", "site_eV": 0.34, "jump_Å": 2.0, "through": "1 Al, 1 Ti", "top_eV": 0.77}, {"from": "3 Al, 1 Ti", "site_eV": 0.63, "jump_Å": 1.7, "through": "1 Al, 1 Ti", "top_eV": 0.75}]}}}, "cell 3": {"search": "On the potential, 441 starts, 100 shakes of the lower sites and 256 rough paths gave sites at 191 places over 1 Å apart, and 45 saddles. No saddles were found to join 1 of the paths that were refined, which count by their highest points. Of its 226 minima, 2 weren't used, as the glass there had made a move that, on the potential, also lowers it without the guest.", "solution_energy_eV": {"r²SCAN": -0.49, "PBEsol": -0.57, "RPBE": -0.29}, "activation_energy_of_permeation_eV": {"r²SCAN": 0.67, "PBEsol": 0.5, "RPBE": 0.77}, "activation_energy_of_diffusion_eV": {"r²SCAN": 1.16, "PBEsol": 1.08, "RPBE": 1.05}, "r²SCAN": {"lowest_site": {"neighbours_Å": "Ti 1.92, Ti 1.94, Ti 1.98, Ti 2.42", "charge_e": -0.68, "cell's_moment_μB": {"with_the_guest": 0.0, "glass_alone": 0.0}, "wavenumbers_per_cm": "843, 1036, 1269", "partial_volume_Å³": 1.4, "estimated_change_at_a_relaxed_volume_eV": 0.0, "host's_largest_move_Å": "Al 0.19", "without_the_guest": "the glass relaxes back", "atoms_near": "Ti 1.23 -0.75 -1.27; Ti 1.03 0.37 1.60; Ti -0.13 1.84 -0.73; Ti -2.15 -0.68 0.87; C -0.96 0.29 2.45; C -2.15 1.53 -0.42; C 2.59 0.73 -0.21; Al 0.32 -2.79 0.26; C 1.98 1.48 -1.41; C -0.28 -0.77 -2.83; Ti -2.01 0.35 -2.15; C 0.29 2.75 1.08; Ti -1.78 2.05 1.57; C -1.34 -2.72 1.42"}, "highest_saddle": {"neighbours_Å": "Al 1.66, Ti 1.83", "charge_e": -0.78, "cell's_moment_μB": {"with_the_guest": 0.0, "glass_alone": 0.0}, "wavenumbers_per_cm": "619i, 878, 1745", "partial_volume_Å³": 2.5, "estimated_change_at_a_relaxed_volume_eV": 0.0, "host's_largest_move_Å": "Al 0.20", "without_the_guest": "the glass relaxes back", "atoms_near": "Al 1.62 0.25 -0.25; Ti -1.05 0.88 1.20; C -2.01 -0.21 -0.71; Ti -0.99 -1.97 1.05; Ti -0.41 1.44 -2.01; Al 1.42 -0.40 2.16; C -0.51 -0.62 2.56; Al -1.29 -1.84 -1.82; Al 1.27 -0.82 -2.65; Al 1.69 -2.52 -0.70; Al 1.21 2.53 1.84; Al -2.77 1.87 -0.48"}, "total_energies_over_the_lowest_site's_on_the_searches'_settings_eV": {"an_even_sample_of_the_places": [["1 Al, 2 Ti", 0.56], ["1 Al, 2 Ti", 0.67], ["1 Al, 2 Ti", 0.85], ["2 Al, 1 Ti", 0.92], ["3 Al, 1 Ti", 1.12], ["1 Al, 2 Ti", 1.34], ["1 C, 3 Ti", 1.38], ["1 C, 3 Ti", 1.65], ["1 C, 3 Ti", 1.73], ["1 Al, 1 C, 2 Ti", 2.16]], "one_period_of_the_chain": [{"from": "1 Al, 2 Ti", "site_eV": 0.61, "jump_Å": 2.0, "through": "1 Al, 1 Ti", "converged_saddle_eV": 1.13}, {"from": "1 Al, 2 Ti", "site_eV": 0.95, "jump_Å": 1.9, "through": "3 Al, 1 Ti", "top_eV": 1.14}, {"from": "1 Al, 2 Ti", "site_eV": 0.76, "jump_Å": 0.8, "through": "1 Al, 2 Ti", "top_eV": 1.01}, {"from": "1 Al, 2 Ti", "site_eV": 1.02, "jump_Å": 1.5, "through": "1 Al, 2 Ti", "top_eV": 1.0}, {"from": "2 Al, 2 Ti", "site_eV": 0.63, "jump_Å": 1.3, "through": "1 Al, 2 Ti", "top_eV": 0.98}, {"from": "1 Al, 3 Ti", "site_eV": 0.96, "jump_Å": 1.4, "through": "1 Al, 2 Ti", "top_eV": 1.15}, {"from": "1 Al, 3 Ti", "site_eV": 0.65, "jump_Å": 1.4, "through": "1 Al, 2 Ti", "top_eV": 0.93}, {"from": "2 Al, 2 Ti", "site_eV": 0.79, "jump_Å": 1.2, "through": "1 Al, 3 Ti", "top_eV": 1.15}, {"from": "1 Al, 3 Ti", "site_eV": 1.08, "jump_Å": 1.6, "through": "1 Al, 3 Ti", "top_eV": 1.12}, {"from": "1 Al, 2 Ti", "site_eV": 0.74, "jump_Å": 0.6, "through": "2 Al, 1 Ti", "top_eV": 0.74}, {"from": "2 Al, 1 Ti", "site_eV": 0.7, "jump_Å": 2.4, "through": "2 Al, 3 Ti", "top_eV": 1.13}]}}}}, "run_times": ["r²SCAN relaxation of the glass alone, in VASP, 3 runs (110 atoms): 512 to 672 s each on 16 vCPUs (AMD EPYC, Intel Xeon).", "a map of the guest's sites and hops on the learned potential PET-MAD-S 1.6, 3 runs (111 atoms): 2,155 to 2,764 s each on 32 vCPUs (AMD EPYC, Intel Xeon).", "r²SCAN single points, relaxations and vibrations at the guest's sites, in VASP, 3 runs (111 atoms): 1,993 to 2,591 s each on 32 vCPUs (AMD EPYC).", "final r²SCAN single point without spin, in VASP, 9 runs (110 to 111 atoms): 728 to 1,110 s each on 32 vCPUs (AMD EPYC, Intel Xeon).", "final r²SCAN single point with spin, in VASP, 3 runs (110 atoms): 1,358 to 2,277 s each on 32 vCPUs (AMD EPYC, Intel Xeon).", "r²SCAN single points with and without spin, in VASP, 6 runs (111 atoms): 541 to 825 s each on 16 vCPUs (AMD EPYC, Intel Xeon).", "final PBEsol single point without spin, in VASP, 9 runs (110 to 111 atoms): 257 to 577 s each on 32 vCPUs (AMD EPYC, Intel Xeon).", "final RPBE single point without spin, in VASP, 9 runs (110 to 111 atoms): 277 to 478 s each on 32 vCPUs (AMD EPYC, Intel Xeon).", "r²SCAN relaxation of the glass with its guest taken out, in VASP, 6 runs (110 atoms): 357 to 968 s each on 16 vCPUs (AMD EPYC, Intel Xeon).", "r²SCAN single points, saddles and vibrations along the guest's chains of hops, in VASP, 3 runs (111 atoms): 2,224 to 10,266 s each on 32 vCPUs (AMD EPYC, Intel Xeon).", "r²SCAN single points of the guest's gas or crystal, in VASP (2 atoms): 302 s on 16 vCPUs (AMD EPYC).", "PBEsol single points of the guest's gas or crystal, in VASP (2 atoms): 202 s on 16 vCPUs (AMD EPYC).", "RPBE single points of the guest's gas or crystal, in VASP (2 atoms): 217 s on 16 vCPUs (AMD EPYC)."]}